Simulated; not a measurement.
{"formula": "Nb2InC", "space_group": "R-3m", "property": "optical response and colour of a metal", "method": {"name": "r²SCAN", "program": "dft", "known_error": "In our tests on 21 metals, its reflectance near 633 nm missed the measured one by 4 percentage points in the median, but by 19 to 28 in copper, TiN and AuAl₂, and in an earlier test by 38 in VN."}, "notes": ["The spectrum is that of independent particles, without local fields or spin–orbit coupling. The free electrons' damping isn't calculated, but taken as 0.1 eV. The transitions between bands are smeared by 0.1 eV, and their lifetimes, which would smooth peaks and dips, are left out.", "A reflectance is a flat surface's at normal incidence, and the colour is that of its mirror reflection in daylight. They and ε are means over polarisations. The film is free-standing and has that mean ε, and the sunlight is AM1.5G. The sphere is far smaller than the wavelength, and a value for a range is a mean over photon energy. The dip is the lowest clear local minimum from 390 to 750 nm, and its place is only rough.", "The lowest plasmon is taken as the first energy at which ε₁ rises through zero with an ε₂ under 2, or under 5 if that zero is sharp. The strongest peak of energy loss can lie far higher. Over 8 eV ε₁ often grazes zero, so the plasmon can be many eV wide, and another zero could have counted. Its energy hasn't been tested against measurement."], "caution": "The crystal's structure or ground state is in some doubt; see the notes after the results.", "values": {"unscreened_plasma_energy_of_free_electrons_eV": 4.49, "least_unscreened_plasma_energy_over_polarisations_eV": 4.43, "polarisation_of_plasmon_and_onset": "none, as they are those of the mean ε", "lowest_plasmon_eV": 17.17, "interband_onset_eV": null, "reflectance_percent": {"450 nm": 52, "550 nm": 48, "633 nm": 48, "650 nm": 48}, "permittivity_at_633_nm": {"ε1": 4.6, "ε2": 16}, "dip_in_reflectance": {"wavelength_nm": 520, "reflectance_percent": 47}, "interband_ε2": {"0.5 eV": 48, "0.75 eV": 38, "1 eV": 35, "1.25 eV": 23, "1.5 eV": 20, "2 eV": 16, "3 eV": 19, "5 eV": 12}, "colour_CIELAB": {"L*": 75, "a*": 2, "b*": -3, "C*": 3}, "sunlight_absorbed_by_an_opaque_piece_percent": 45, "daylight_through_a_10_nm_film_percent": 26, "width_of_hyperbolic_range_eV": 0.0, "absorption_of_a_small_sphere_in_water_um2_per_um3": {"400 to 700 nm": 11, "700 to 1350 nm": 6.7}, "mean_interband_ε2_from_800_to_2500_nm": 32}, "structure": {"cell": {"a": 3.189, "c": 21.741}, "sites": [["Nb", "6c", 0, 0, 0.2208], ["In", "3a", 0, 0, 0], ["C", "3b", 0, 0, 0.5]], "relaxed_in": "r²SCAN", "starting_structure": "a calculated one from the Alexandria database"}, "ground_state": {"method": "r²SCAN", "program": "dft", "energy_above_hull_meV_per_atom": 56, "magnetic_order": "none"}, "notes_on_the_results": {"notes": ["The free electrons' plasma energy is 4.49 eV (4.4 across c and 4.6 along c). The mean ε₁ first rises through zero at 1.49 eV, but with an ε₂ of 20 that is too damped to count as a plasmon. The lowest zero that is sharp, or has little loss, is the plasmon at 17.17 eV.", "Up to 8 eV, the mean ε₂ of the transitions between bands has local peaks of 21 at 2.8 eV, 14 at 5.3 eV and 10 at 6.9 eV. It is already over 1 at 0.3 eV, the lowest energy that is looked at, so no onset is given. A clear window, in which it stays under 1 just above the plasmon, is looked for only where the plasmon lies under 5 eV.", "At 633 nm, by axis, ε is 0.66 + 21i across c and 12 + 8.2i along c. Depending on the polarisation, it reflects 54% across c and 36% along c, a contrast of 17 points by the unrounded values.", "The absorption of a small sphere of it in water has no strong, clear peak between 0.5 and 5 eV, but rises to 36 μm² per μm³ by 5 eV. The sphere's plasmon needs ε₁ near −3.5 and a small ε₂.", "From 6.33 eV to 6.84 eV, ε₁ is negative for one polarisation and positive for another, and that is the widest of several such stretches. But to count as hyperbolic it has to be larger in size than ε₂ in both, and no such range is 0.05 eV wide. Within that stretch it comes nearest at 6.53 eV, where ε is −2.0 + 7.2i across c and 2.5 + 8.5i along c.", "The remaining notes are on the crystal's structure and ground state.", "The crystal lies 56 meV per atom above another structure of this formula, one from the Materials Project in space group P6_3/mmc."]}, "run_times": {"this_property": ["r²SCAN single point with independent-particle optics (4 atoms, 968 k-points, 53 bands, k·p interpolation between the k-points): 38 s on 4 vCPUs (Intel Xeon)."]}}